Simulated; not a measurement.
{"formula": "C13H10CuN2O4", "space_group": "P2_1", "property": "relaxed structure and formation energy", "method": {"name": "r²SCAN+rVV10", "program": "dft", "known_error": "On molecular and organic crystals with hydrogen in our tests, none with a Hubbard U, it put 14 formation energies 0.1 eV per atom below their measured enthalpies, and made volumes 5% too small, on average. Its competing phases and elements may have used one too. Put on one zero, their energies agreed within 0.13 meV per atom in nine of ten, but about one magnetic run in fifty ended in another state."}, "notes": ["The hull is built from a list of measured and predicted phases of these elements, in the same method. Most of those were relaxed by a learned potential and then loosely by DFT, which in a few left the potential's cell as it was.", "In our tests the cohesive energies of 22 transition metals missed by 0.4 eV per atom on average, and a compound carries its elements' errors in proportion.", "The formation energy leaves out zero-point energy, which matters with so much hydrogen.", "An organic compound can lie far above the hull and still keep, since its bonds change only over high barriers.", "The groups are judged by their atoms' distances, and leave out bonds to metals.", "A label such as N1 counts that element's sites, in the structure's order.", "The formation energy is relative to N₂ molecules, H₂ molecules, fcc Cu, graphite and O₂ molecules.", "Our list of phases has no other structure of this formula, so none was compared.", "r²SCAN binds monovalent Cu in oxides too weakly against divalent Cu and the metal, by about 0.1 eV for each Cu atom in our test against measurement. So it makes Cu₂O unstable against CuO and Cu, though the real one is stable.", "Without a U, the gap in r²SCAN+rVV10 of a compound with moments on an open d shell can be several times too narrow.", "r²SCAN+rVV10 can choose the wrong magnetic order, or give one to a crystal that really has none."], "caution": "Some of these results are doubtful; see the notes after them.", "values": {"formation_energy_eV_per_atom": -0.247, "energy_above_hull_meV_per_atom": 238, "cohesive_energy_eV_per_atom": 5.2, "band_gap_eV": 1.55, "gap_is_direct": false, "least_direct_gap_eV": 1.57, "density_g_per_cm3": 1.87, "volume_Å3_per_atom": 9.53, "magnetic_order": "ferromagnetic", "kind_of_order_is_decided_in_this_method": false, "net_moment_μB_per_formula_unit": 1.0, "covalent_groups_of_non_metals_per_formula_unit": {"C4H4N2": 1, "C9H6O4": 1}, "dimensions_of_bonding": 2, "is_polar": true, "nearest_neighbours_Å": {"H–C": 1.08, "C–O": 1.25, "N–C": 1.33, "C–C": 1.38, "Cu–O": 1.96}, "neighbours": {"N1": "2 C at 1.33 and 1.34 Å (116° apart)", "N2": "2 C at 1.33 and 1.34 Å (117° apart) and 1 Cu at 2.21 Å", "H1, H2, H3, H4, H5, H6, H7, H8, H9 and H10": "1 C at 1.08 to 1.10 Å", "Cu": "4 O (1 at 1.96, 1 at 1.97 and 2 at 1.98 Å) and 1 N at 2.21 Å [CuO₄N square pyramid]", "C1 and C13": "2 O at 1.25 to 1.26 Å (125° apart) and 1 C at 1.54 Å", "C2 and C5": "1 H at 1.08 to 1.09 Å, 1 N at 1.34 Å and 1 C at 1.38 to 1.39 Å (N–C–C 121 to 122°)", "C3, C8, C9, C10, C11 and C12": "1 H at 1.08 to 1.09 Å and 2 C at 1.38 to 1.40 Å (C–C–C 117 to 121°)", "C4": "1 H at 1.08 Å and 2 N at 1.33 Å (N–C–N 127°)", "C6": "1 H at 1.10 Å and 3 C (1 at 1.50 and 2 at 1.54 Å)", "C7": "3 C (2 at 1.40 and 1 at 1.50 Å)", "O1, O2, O3 and O4": "1 C at 1.25 to 1.26 Å and 1 Cu at 1.96 to 1.98 Å (C–O–Cu 114 to 125°)"}, "lowest_mixture_of_other_formulas": [{"formula": "(NH4)2CO3·H2O", "space_group": "Pnma", "share_of_atoms": 0.567, "formation_energy_eV_per_atom": -0.855, "structure_is_from": "OQMD"}, {"formula": "C", "share_of_atoms": 0.4}, {"formula": "Cu", "share_of_atoms": 0.033}], "energy_above_that_mixture_meV_per_atom": 238}, "structure": {"cell": {"a": 6.635, "b": 6.072, "c": 14.333, "beta": 97.74}, "sites": [["N", "2a", 0.1088, 0, 0.1148], ["N", "2a", 0.1789, 0.1164, 0.2744], ["H", "2a", 0.0547, 0.2451, 0.0137], ["H", "2a", 0.1193, 0.552, 0.1289], ["H", "2a", 0.1656, 0.7951, 0.2305], ["H", "2a", 0.1908, 0.4511, 0.3018], ["H", "2a", 0.2754, 0.8665, 0.5785], ["H", "2a", 0.274, 0.3313, 0.7557], ["H", "2a", 0.354, 0.6469, 0.701], ["H", "2a", 0.3234, 0.257, 0.9267], ["H", "2a", 0.4082, 0.572, 0.8725], ["H", "2a", 0.386, 0.8773, 0.9859], ["Cu", "2a", 0.2319, 0.967, 0.4165], ["C", "2a", 0.0832, 0.1456, 0.5696], ["C", "2a", 0.0953, 0.2114, 0.0884], ["C", "2a", 0.1281, 0.3826, 0.1525], ["C", "2a", 0.1519, 0.9642, 0.2068], ["C", "2a", 0.1677, 0.3273, 0.2469], ["C", "2a", 0.2795, 0.0282, 0.6127], ["C", "2a", 0.3095, -0.0062, 0.7171], ["C", "2a", 0.3044, 0.1656, 0.7813], ["C", "2a", 0.3468, 0.7802, 0.7511], ["C", "2a", 0.3333, 0.1233, 0.8774], ["C", "2a", 0.3775, 0.7384, 0.8473], ["C", "2a", 0.3695, 0.9099, 0.9109], ["C", "2a", 0.449, 0.1565, 0.5731], ["O", "2a", 0.0178, 0.7474, 0.3764], ["O", "2a", 0.0393, 0.1367, 0.4811], ["O", "2a", 0.4314, 0.7695, 0.3708], ["O", "2a", 0.4541, 0.1444, 0.4855]], "relaxed_in": "r²SCAN+rVV10", "before_relaxation": {"source": "a measured one from the Crystallography Open Database", "space_group": "P2_1", "cell": {"a": 6.446, "b": 6.446, "c": 14.444, "beta": 98.14}, "sites": [["N", "2a", 0.116, 0, 0.12], ["N", "2a", 0.1802, 0.106, 0.2761], ["H", "2a", 0.0864, 0.2487, 0.0328], ["H", "2a", 0.1302, 0.5112, 0.1441], ["H", "2a", 0.1752, 0.8332, 0.225], ["H", "2a", 0.1861, 0.4184, 0.2961], ["H", "2a", 0.2732, 0.8928, 0.5857], ["H", "2a", 0.2969, 0.3043, 0.7517], ["H", "2a", 0.3414, 0.688, 0.7105], ["H", "2a", 0.3644, 0.2533, 0.9069], ["H", "2a", 0.374, 0.6242, 0.8661], ["H", "2a", 0.3984, 0.917, 0.9695], ["Cu", "2a", 0.2266, 0.9564, 0.4183], ["C", "2a", 0.092, 0.144, 0.5692], ["C", "2a", 0.11, 0.213, 0.0958], ["C", "2a", 0.136, 0.372, 0.1618], ["C", "2a", 0.158, 0.971, 0.2069], ["C", "2a", 0.1693, 0.317, 0.2499], ["C", "2a", 0.2806, 0.033, 0.6127], ["C", "2a", 0.31, 0.006, 0.7174], ["C", "2a", 0.317, 0.171, 0.7756], ["C", "2a", 0.34, 0.797, 0.7524], ["C", "2a", 0.354, 0.14, 0.8668], ["C", "2a", 0.364, 0.759, 0.8431], ["C", "2a", 0.376, 0.936, 0.905], ["C", "2a", 0.456, 0.149, 0.5706], ["O", "2a", 0.0107, 0.7444, 0.3773], ["O", "2a", 0.045, 0.1311, 0.481], ["O", "2a", 0.422, 0.7548, 0.3764], ["O", "2a", 0.4484, 0.1341, 0.4833]]}}, "measured": ["Measured at an unlisted temperature: a = 6.446 Å, b = 6.446 Å, c = 14.444 Å and β = 98.14° (Chemical Communications, 2006; COD 7101258). The relaxed volume is 3.7% smaller. In the measured cell, the relaxed fractional coordinates put every atom but H within 0.24 Å of its measured place, and every H within 0.42 Å. A measured place of H is often rough, above all where it was found with X-rays, which hardly see H and put it too near the atom that it is bonded to. One C atom's nearest C in the measured crystal lies at 1.47 Å, and in the relaxed one those two lie 1.54 Å apart. Either the calculation or the measurement may be at fault, since published coordinates are often much less sure than the cell."], "notes_on_the_results": {"notes": ["DFT reaches this structure both by itself and after a learned potential has taken the relaxation's first steps. No distortion of lower symmetry was looked for, except any that an order of spins or orbitals brings, so the crystal may be unstable against one.", "The strongest bonds, judged by their lengths, form layers, and the shortest contact between those is H–H at 2.27 Å. Between atoms other than H it is N–C at 3.51 Å.", "The magnetic order is undecided, since the lowest states are too close to rank with confidence.", "The band gap is indirect, from the zone-boundary point k = (0.5, 0, −0.5) to a point near k = (0.5, 0.43, −0.5). Both edges of the gap belong to the minority spin. The least direct gap within one spin lies at the zone-boundary point k = (0.5, 0, −0.5). Here k is in the reciprocal axes of the conventional cell."]}, "run_times": {"relaxation_and_ground_state": ["The learned potential PET-MAD, first guess at the structure, which DFT may not use (60 atoms): 54 s on 4 vCPUs (AMD EPYC).", "r²SCAN+rVV10 single point, 17 runs: from 11 s (60 atoms, 12 k-points, light settings) to 36 s (120 atoms, 12 k-points, spin-polarised, light settings) on 16 vCPUs (AMD EPYC), summing to 7.1 min.", "r²SCAN+rVV10 relaxation, 6 runs (spin-polarised): from 22 s (60 atoms, 12 k-points, 2 steps) to 1.8 min (120 atoms, 36 k-points, 2 steps) on 16 vCPUs (AMD EPYC), summing to 7.7 min.", "r²SCAN+rVV10 single point with band energies, 2 runs (60 atoms, 72 k-points, spin-polarised): 1.9 min (bands at 32 k-points) and 2.1 min (bands at 61 k-points) on 16 vCPUs (AMD EPYC).", "Together these used 5.1 vCPU-hours."]}}